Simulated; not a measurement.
{"material": "amorphous Si₈₉La₁₁ oxynitride with 21% N", "nominal_atomic_percent": {"La": 3.99, "N": 13.39, "O": 50.38, "Si": 32.24}, "how_its_cells_were_made": "The learned potential PET-MAD-S 1.6 cooled 6 melts of about 102 atoms (starting temperature 3800 to 4400 K) at 85 to 96 K/ps, with its pressure corrected to DFT's, to 45% of their starting temperature, and then to 300 K in a few ps. VASP, in r²SCAN+rVV10 without spin, then relaxed each glass's atoms and volume at 0 K. Springs kept the hot anions from pairing. So fast a quench leaves more disorder than a real glass has, and the composition may really crystallise or unmix.", "cell": "Number 3 of 6. One cell's values scatter about the glass's.", "atoms_in_the_cell": {"La": 4, "N": 14, "O": 51, "Si": 33}, "structure": {"method": "A learned potential's quench, last relaxed in r²SCAN+rVV10 by our DFT code.", "cubic_cell_side_angstrom": 11.264, "positions_angstrom": {"La": [[2.36, 3.07, 6.14], [4.34, 2.36, 9.65], [0.11, 3.31, 9.42], [6.51, 0.13, 7.18]], "N": [[0.8, 6.08, 0.51], [4.99, 4.85, 3.18], [4.15, 4.39, 8.19], [9.62, 7.35, 3.93], [2.58, 4.42, 1.77], [6.31, 0.35, 4.71], [8.73, 10.72, 8.04], [2.74, 5.37, 4.97], [5.0, 9.45, 5.6], [2.47, 10.73, 6.46], [10.04, 4.82, 5.34], [11.15, 1.07, 2.7], [0.34, 3.43, 1.37], [1.19, 10.9, 0.47]], "O": [[3.23, 7.55, 0.19], [8.95, 0.71, 4.13], [0.56, 6.78, 5.58], [0.89, 4.34, 7.18], [8.44, 0.75, 10.25], [4.47, 11.22, 8.44], [9.59, 3.41, 3.2], [9.3, 3.37, 10.28], [6.72, 4.95, 7.25], [8.42, 6.73, 6.35], [8.09, 8.54, 1.73], [6.18, 7.64, 7.21], [3.66, 10.57, 3.96], [2.59, 8.26, 5.14], [5.8, 9.53, 2.75], [0.89, 8.05, 10.39], [1.9, 10.6, 9.16], [5.79, 8.1, 0.42], [6.43, 6.89, 2.59], [11.22, 10.34, 7.17], [11.01, 0.9, 9.54], [9.22, 1.92, 1.16], [10.62, 8.06, 1.46], [4.83, 3.11, 1.18], [9.21, 9.24, 5.84], [5.83, 2.42, 7.67], [5.14, 6.6, 5.13], [10.29, 5.63, 8.17], [6.88, 1.94, 2.64], [0.3, 5.62, 3.15], [9.78, 9.93, 2.92], [6.91, 2.43, 11.24], [10.44, 9.99, 10.1], [2.33, 5.8, 9.61], [4.81, 5.58, 0.52], [9.98, 8.21, 8.11], [2.63, 1.68, 8.15], [7.69, 5.11, 4.09], [4.92, 3.94, 5.64], [2.31, 2.77, 10.78], [4.69, 6.81, 9.43], [7.11, 4.4, 1.67], [9.93, 3.15, 7.57], [2.91, 6.8, 7.28], [2.38, 1.62, 1.95], [7.12, 8.27, 4.77], [7.92, 6.65, 8.88], [0.74, 1.51, 6.01], [9.76, 6.91, 10.47], [0.21, 10.63, 4.66], [7.83, 2.74, 5.02]], "Si": [[2.21, 6.76, 5.76], [0.64, 10.8, 10.18], [6.62, 5.35, 2.91], [4.72, 7.04, 11.06], [10.79, 6.16, 4.48], [10.36, 2.51, 2.12], [1.95, 6.86, 10.78], [0.94, 5.03, 1.81], [7.25, 6.45, 7.45], [3.56, 5.94, 8.53], [1.17, 0.56, 1.74], [4.37, 5.23, 4.72], [9.5, 8.42, 2.53], [9.56, 11.22, 9.41], [8.79, 3.97, 4.5], [8.62, 7.87, 5.22], [5.46, 3.93, 7.2], [2.88, 0.04, 8.06], [10.53, 4.48, 6.96], [10.99, 7.37, 0.09], [9.53, 6.87, 8.87], [8.53, 2.19, 10.98], [6.5, 8.33, 1.88], [9.78, 9.61, 7.32], [0.8, 11.18, 6.08], [7.47, 1.41, 4.09], [6.46, 2.93, 1.45], [5.79, 7.96, 5.67], [3.29, 9.7, 5.35], [10.3, 11.21, 3.69], [2.01, 2.96, 1.08], [4.24, 4.6, 1.69], [5.33, 10.38, 4.1]]}}, "density": {"method": "The volume that VASP's r²SCAN+rVV10 gave after the learned potential's quench.", "known_error": "It was 4% from the measured density (root mean square) in 45 oxide glasses and dense films.", "g_per_cm3": 2.9}, "thermal_conductivity": {"method": "Calculated by the harmonic theory of Allen and Feldman, in r²SCAN+rVV10 without spin, by our plane-wave PAW DFT code. That relaxed the cell's atoms again at its volume, to 0.003 eV/Å, and found its force constants by perturbation theory, at 500 eV and Γ. They were interpolated to 4×4×4 wavevectors, with the long-ranged forces of the Born charges. A mode's diffusivity sums its couplings to the others by the heat flux, and we gave that sum's delta function a Gaussian's standard deviation of 1.5 meV, which is four spacings of the lower half of the modes. The modes have Bose–Einstein statistics, and the structure is frozen at every temperature. Anharmonicity, the long free paths of sound waves, any electrons' heat and a film's interfaces are left out.", "known_error": "It usually reads low, and it failed its check on films. For about 55 bulk oxide glasses at room temperature, it gave a median 0.8 of the measured value, and 0.65 to 1.1 for eight in ten. About a quarter of those were measured as diffusivities, which we multiplied by our own heat capacities. For 19 oxide and nitride films the median was 0.8 too, but that range was 0.5 to 1.6, and it predicted the changes between one laboratory's films no better than assuming none. In–Zn and In–Ga–Zn oxides read 0.45 to 0.75, and no oxide of Hf or Zr could be checked. Other temperatures are nearly unchecked, and the cold values can be much lower still, as Si₃N₄'s was at 100 K.", "at_300_k_w_per_m_k": 0.834, "along_x_y_and_z_at_300_k_w_per_m_k": [0.891, 0.754, 0.858], "by_temperature_w_per_m_k": {"100 K": 0.382, "150 K": 0.551, "200 K": 0.674, "250 K": 0.765, "300 K": 0.834, "400 K": 0.931, "500 K": 0.991, "600 K": 1.03}}, "dielectric_response": {"method": "Perturbation theory in r²SCAN+rVV10 by our DFT code, on a shifted 2×2×2 mesh, with the ions' part from the harmonic modes at Γ. One soft mode can dominate that part in a cell.", "known_error": "These weren't themselves checked against measurements. In 356 oxide cells both constants were a median 2% above those of a method in VASP, whose static constant erred by about 25% against measured oxides. That one was 1.6 to 1.8 times too high for five of nine films with much La or Zr, and only 0.4 to 0.6 of the four highest measured constants, those of Nb₂O₅, SrTa₂O₆, LaLuO₃ and a bismuth borate.", "electronic_dielectric_constant": 2.7, "static_dielectric_constant": 6.27, "mean_born_charges_e": {"La": 3.66, "N": -2.1, "O": -1.79, "Si": 3.21}}, "run_times": ["r²SCAN+rVV10 relaxation, perturbation theory with a field and Allen–Feldman sums in our DFT code (102 atoms): 490 s on 16 vCPUs (AMD EPYC)."]}